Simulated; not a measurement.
{"formula": "CaHgSiO4·H2O", "space_group": "Cc", "property": "relaxed structure and formation energy", "method": {"name": "r²SCAN", "program": "dft", "known_error": "On oxides and halides in our tests, it missed measured formation enthalpies by 0.07 eV per atom and volumes by 1% on average. Its competing phases and elements may have used any of our builds. Put on one zero, their energies agreed within 0.13 meV per atom in nine of ten, but about one magnetic run in fifty ended in another state."}, "notes": ["A learned potential took the relaxation's first steps, and DFT finished it. No distortion of lower symmetry was looked for, except any that an order of spins or orbitals brings, so the crystal may be unstable against one.", "The values with spin–orbit coupling rest on a further run, with no atom moved. All the others leave it out.", "The hull is built from a list of measured and predicted phases of these elements, in the same method. Most of those were relaxed by a learned potential and then loosely by DFT, which in a few left the potential's cell as it was.", "The formation energy leaves out zero-point energy, which matters with so much hydrogen.", "A label such as H1 counts that element's sites, in the structure's order.", "Our list of phases has no other structure of this formula, so none was compared.", "The gap in r²SCAN is typically 20 to 30% too narrow, by our tests."], "structure": {"cell": {"a": 5.125, "b": 17.133, "c": 5.552, "beta": 104.41}, "sites": [["Ca", "4a", 0, 0.0683, 0], ["Hg", "4a", 0.0797, 0.2596, 0.233], ["H", "4a", 0.2882, 0.0787, 0.5715], ["H", "4a", 0.4652, 0.0156, 0.748], ["Si", "4a", 0.161, 0.377, 0.8593], ["O", "4a", 0.2564, 0.4631, 0.8006], ["O", "4a", 0.2656, 0.3184, 0.6645], ["O", "4a", 0.2863, 0.0422, 0.7098], ["O", "4a", 0.3066, 0.3512, 0.1503], ["O", "4a", 0.3368, 0.1307, 0.3098]], "relaxed_in": "r²SCAN", "before_relaxation": {"source": "a calculated one from the Open Quantum Materials Database", "space_group": "Cc", "cell": {"a": 5.08, "b": 16.837, "c": 5.52, "beta": 103.83}, "sites": [["Ca", "4a", 0, 0.0679, 0], ["Hg", "4a", 0.0917, 0.2585, 0.2541], ["H", "4a", 0.2823, 0.0824, 0.5767], ["H", "4a", 0.4675, 0.0164, 0.752], ["Si", "4a", 0.1559, 0.3774, 0.861], ["O", "4a", 0.2443, 0.4657, 0.7929], ["O", "4a", 0.2539, 0.3183, 0.6571], ["O", "4a", 0.2836, 0.0441, 0.7177], ["O", "4a", 0.3198, 0.3523, 0.1483], ["O", "4a", 0.3272, 0.1309, 0.3227]]}}, "values": {"formation_energy_eV_per_atom": -2.005, "energy_above_hull_meV_per_atom": 29, "cohesive_energy_eV_per_atom": 4.61, "band_gap_eV": 2.69, "gap_is_direct": false, "least_direct_gap_eV": 2.87, "density_g_per_cm3": 4.93, "volume_Å3_per_atom": 11.8, "magnetic_order": "none", "formation_energy_with_spin_orbit_eV_per_atom": -2.005, "band_gap_with_spin_orbit_eV": 2.69, "least_direct_gap_with_spin_orbit_eV": 2.87, "dimensions_of_bonding": 3, "is_polar": true, "nearest_neighbours_Å": {"H–O": 0.99, "Si–O": 1.61, "Hg–O": 2.05, "Ca–O": 2.31}, "neighbours": {"Ca": "7 O at 2.31 to 2.57 Å", "Hg": "4 O (1 at 2.05, 1 at 2.07 and 2 at 2.55 Å, the nearest two 155° apart) [HgO₄, with angles of 79 to 155°; 1 more O at 3.02 Å]", "H1": "1 O at 0.99 Å, facing 1 O at 1.77 Å (O–H···O 169°)", "H2": "1 O at 1.00 Å, facing 1 O at 1.70 Å (O–H···O 175°)", "Si": "4 O (1 at 1.61, 1 at 1.62 and 2 at 1.66 Å) [SiO₄ tetrahedron, angles 105 to 113°]", "O1": "1 Si at 1.61 Å and 2 Ca at 2.31 and 2.38 Å", "O2": "1 Si at 1.66 Å, 2 Hg at 2.05 and 2.55 Å and 1 Ca at 2.57 Å", "O3": "2 H at 0.99 and 1.00 Å (105° apart) and 2 Ca at 2.47 and 2.50 Å (Ca–O–Ca 94°)", "O4": "1 Si at 1.66 Å, 1 Hg at 2.07 Å (Si–O–Hg 106°) and 1 Ca at 2.39 Å", "O5": "1 Si at 1.62 Å, 1 Ca at 2.37 Å and 1 Hg at 2.55 Å"}, "shortest_distances_of_other_pairs_Å": {"Hg–Si": 2.99, "Ca–Si": 3.1, "Hg–Hg": 3.29, "Ca–Hg": 3.51, "Ca–Ca": 3.63}, "lowest_mixture_of_other_formulas": [{"formula": "Ca2Si2O5(OH)2·H2O", "space_group": "Fdd2", "share_of_atoms": 0.8, "formation_energy_eV_per_atom": -2.442, "structure_is_from": "the Materials Project"}, {"formula": "HgO", "space_group": "Pnma", "share_of_atoms": 0.2, "formation_energy_eV_per_atom": -0.403, "structure_is_from": "the Materials Project"}], "energy_above_that_mixture_meV_per_atom": 29}, "notes_on_the_results": {"notes": ["Through its 7 O, Ca shares edges with 2 Ca, 2 Hg and 1 Si, and corners with 3 Si. Through its 4 O, Hg shares edges with 2 Ca, and corners with 2 Hg (Hg–O–Hg 91°) and 4 Si. Through its 4 O, Si shares an edge with 1 Ca, and corners with 3 Ca and 4 Hg.", "The formation energy is relative to fcc Ca, solid Hg, H₂ molecules, diamond Si and O₂ molecules.", "No moments survive from a start with parallel spins.", "The band gap is indirect, from a point near k = (0.48, 1, −0.39) to Γ. The least direct gap lies at Γ. Here k is in the reciprocal axes of the conventional cell."]}, "run_times": {"relaxation_and_ground_state": ["The learned potential PET-MAD, first guess at the structure, which DFT may not use (20 atoms): 14 s on 4 vCPUs (Intel Xeon).", "r²SCAN single point, 2 runs (20 atoms): 28 s (36 k-points) and 35 s (48 k-points, spin-polarised) on 4 vCPUs (Intel Xeon).", "r²SCAN single point (20 atoms, 216 k-points): 17 s on 16 vCPUs (Intel Xeon).", "r²SCAN relaxation (20 atoms, 48 k-points, 7 steps): 9 s on 16 vCPUs (AMD EPYC).", "r²SCAN single point with band energies (20 atoms, 48 k-points, bands at 97 k-points): 16 s on 16 vCPUs (Intel Xeon).", "r²SCAN single point with band energies (20 atoms, 48 k-points, bands at 23 k-points): 38 s on 4 vCPUs (Intel Xeon).", "r²SCAN+SOC single point with band energies (20 atoms, 36 k-points, bands at 11 k-points): 31 s on 16 vCPUs (Intel Xeon).", "Together these used 27 vCPU-minutes."]}}